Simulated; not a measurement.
{"formula": "TlAg3ZrTe4", "space_group": "P-43m", "property": "refractive index and optical absorption", "method": {"name": "r²SCAN+rVV10 by independent particles, moved to HSE06's gap, without excitons, local fields, phonons or spin–orbit coupling", "program": "dft", "known_error": "In our tests on 54 crystals with direct gaps over 1.2 eV, it missed the refractive index measured below the gap by 3% on average, while Abbe numbers were about a quarter too high, and absorption near the edge was often only half the measured."}, "notes": ["If p, d or f levels of Tl and Te form a band edge, spin–orbit coupling mixes them, which can brighten a weak or forbidden transition, though not one that parity forbids.", "The onsets share the error of HSE06's gap. In our tests on 56 compounds of Tl, Pb or Bi, HSE06 without spin–orbit coupling missed the measured gap by 0.5 eV on average, and was usually too wide.", "Coordinates of k are in the reciprocal axes of the conventional cell.", "The remaining notes are on the crystal's structure and ground state.", "r²SCAN+rVV10 puts Cu's and Ag's filled d levels too high, so such a compound's gap is typically 0.6 to 1.1 eV too narrow, and can close.", "With spin–orbit coupling a gap in r²SCAN+rVV10 is usually too narrow, so it needn't be nearer the real one than the gap without."], "caution": "Some of these results are doubtful; see the notes after them.", "values": {"refractive_index_at_long_wavelengths": 2.74, "electronic_permittivity": 7.49, "refractive_index_at_589_nm": 3.13, "abbe_number": null, "onset_of_direct_absorption_at_1_per_μm_eV": 2.61, "onset_above_band_gap_eV": 0.38, "onset_of_direct_absorption_at_10_per_μm_eV": 2.93, "direct_absorption_at_589_nm_per_μm": 0, "efficiency_of_an_ideal_solar_cell_0.5_μm_thick_by_direct_absorption_percent": 8.6}, "structure": {"cell": {"a": 6.767}, "sites": [["Tl", "1a", 0, 0, 0], ["Ag", "3c", 0, 0.5, 0.5], ["Zr", "1b", 0.5, 0.5, 0.5], ["Te", "4e", 0.2673, 0.2673, 0.2673]], "relaxed_in": "r²SCAN+rVV10", "starting_structure": "a calculated one from the Open Quantum Materials Database"}, "ground_state": {"method": "r²SCAN+rVV10", "program": "dft", "energy_above_hull_meV_per_atom": 115, "magnetic_order": "none"}, "notes_on_the_results": {"notes": ["Every transition is moved up by 0.43 eV, which makes the least direct gap 2.59 eV, as in HSE06. The band gap in HSE06 is 2.23 eV, and without phonons nothing is absorbed between the two.", "The transition across r²SCAN+rVV10's least direct gap, at a point near k = (0.5, 0.08, 0), is weak: its Kane energy 2|p|²/m is 0.14 eV, as a mean over polarisations. The first transition at that point whose mean Kane energy is 1 eV or more lies 0.52 eV higher.", "Up to 10 eV, the mean ε₂, smoothed by 0.1 eV, has peaks of 14 at 3.3 eV and 7.6 at 6.8 eV.", "The index rises by 0.5066 from 656 to 486 nm, for an Abbe number of 4.2, which doesn't count, since the crystal absorbs at or near those wavelengths.", "Sunlight (AM1.5G) offers 10.1 mA/cm² above the band gap of 2.23 eV, of which a film 500 nm thick on a mirror, with no reflection at its front, absorbs 4.9 by direct transitions. With only the radiative loss of a perfect absorber with that gap, a film's efficiency would be 8.6%. With so indirect a gap a real film also absorbs with a phonon's help, as silicon does, and could be far more efficient.", "Spin–orbit coupling, which is left out, narrows the least direct gap by 0.16 eV, and may move the onsets by as much."]}, "run_times": {"this_property": ["HSE06 single point with band energies (9 atoms, 32 k-points, bands at 2 k-points): 19 s on 16 vCPUs (Intel Xeon).", "r²SCAN+rVV10 single point with independent-particle optics (9 atoms, 54 k-points, 132 bands, k·p interpolation between the k-points): 61 s on 4 vCPUs (Intel Xeon).", "r²SCAN+rVV10 single point with independent-particle optics (9 atoms, 54 k-points, 1 k-point for the optics, 24 empty bands): 41 s on 4 vCPUs (Intel Xeon).", "Together these used 12 vCPU-minutes."]}}